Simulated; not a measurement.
{"formula": "RbTlPb2F6", "space_group": "Amm2", "property": "relaxed structure and formation energy", "method": {"name": "r²SCAN", "program": "dft", "known_error": "On oxides and halides in our tests, it missed measured formation enthalpies by 0.07 eV per atom and volumes by 1% on average. Its competing phases and elements may have used any of our builds. Put on one zero, their energies agreed within 0.13 meV per atom in nine of ten, but about one magnetic run in fifty ended in another state."}, "notes": ["The values with spin–orbit coupling rest on a further run, with no atom moved. All the others leave it out. In our tests on four compounds of Pb, formation energies lay 0.12 eV per atom below measured enthalpies on average without the coupling, and 0.03 below with it.", "The hull is built from a list of measured and predicted phases of these elements, in the same method. Most of those were relaxed by a learned potential and then loosely by DFT, which in a few left the potential's cell as it was.", "Without spin–orbit coupling, which lowers free atoms of Tl, Pb, Bi and Po, the cohesive energy is too high.", "A label such as F1 counts that element's sites, in the structure's order.", "The formation energy is relative to bcc Rb, hcp Tl, fcc Pb and F₂ molecules.", "Our list of phases has no other structure of this formula, so none was compared.", "Without spin–orbit coupling, the gap in r²SCAN of a halide of Tl or Pb is typically about 10% too narrow.", "With spin–orbit coupling a gap in r²SCAN is usually too narrow, so it needn't be nearer the real one than the gap without."], "values": {"formation_energy_eV_per_atom": -2.464, "energy_above_hull_meV_per_atom": 33, "cohesive_energy_eV_per_atom": 3.84, "band_gap_eV": 3.53, "gap_is_direct": false, "least_direct_gap_eV": 4.03, "density_g_per_cm3": 6.57, "volume_Å3_per_atom": 20.67, "magnetic_order": "none", "formation_energy_with_spin_orbit_eV_per_atom": -2.376, "band_gap_with_spin_orbit_eV": 3.33, "least_direct_gap_with_spin_orbit_eV": 3.81, "dimensions_of_bonding": 3, "is_polar": true, "nearest_neighbours_Å": {"Pb–F": 2.23, "Tl–F": 2.63, "Rb–F": 2.84}, "neighbours": {"Rb": "12 F (6 at 2.84 to 3.04 and 6 at 3.65 to 3.69 Å)", "Tl": "6 F (2 at 2.63 and 4 at 2.89 Å) [2 more F at 3.46 Å]", "Pb": "6 F (5 at 2.23 to 2.43 and 1 at 2.82 Å)", "F1": "2 Pb at 2.39 Å (161° apart) and 2 Rb at 2.91 Å", "F2": "2 Pb at 2.43 Å (123° apart) and 2 Rb at 2.84 Å", "F3": "2 Pb at 2.41 Å, 1 Tl at 2.63 Å and 2 Rb at 3.04 and 3.65 Å", "F4": "2 Pb at 2.23 and 2.82 Å and 2 Tl at 2.89 Å"}, "shortest_distances_of_other_pairs_Å": {"Rb–Pb": 3.95, "Tl–Pb": 3.96}, "lowest_mixture_of_other_formulas": [{"formula": "RbPbF3", "space_group": "Pnma", "share_of_atoms": 0.5, "formation_energy_eV_per_atom": -2.706, "structure_is_by_analogy": true}, {"formula": "PbF2", "space_group": "Fm-3m", "share_of_atoms": 0.3, "formation_energy_eV_per_atom": -2.557, "structure_is_from": "the Materials Project"}, {"formula": "TlF", "space_group": "Pbcm", "share_of_atoms": 0.2, "formation_energy_eV_per_atom": -1.882, "structure_is_from": "the Materials Project"}], "energy_above_that_mixture_meV_per_atom": 33}, "structure": {"cell": {"a": 4.667, "b": 8.992, "c": 9.848}, "sites": [["Rb", "2a", 0, 0, 0], ["Tl", "2a", 0, 0, 0.4361], ["Pb", "4e", 0.5, 0.2374, 0.7175], ["F", "2b", 0.5, 0, 0.1771], ["F", "2b", 0.5, 0, 0.8361], ["F", "4d", 0, 0.2044, 0.2457], ["F", "4e", 0.5, 0.1903, 0.4344]], "relaxed_in": "r²SCAN", "before_relaxation": {"source": "a calculated one, made by putting other elements into a structure from the Materials Project or the Crystallography Open Database and relaxing it with the learned potential PET-OMat", "space_group": "Amm2", "cell": {"a": 4.83, "b": 9.428, "c": 9.64}, "sites": [["Rb", "2a", 0, 0, 0], ["Tl", "2a", 0, 0, 0.4382], ["Pb", "4e", 0.5, 0.244, 0.7282], ["F", "2b", 0.5, 0, 0.1802], ["F", "2b", 0.5, 0, 0.8218], ["F", "4d", 0, 0.2105, 0.2406], ["F", "4e", 0.5, 0.1876, 0.4656]]}}, "notes_on_the_results": {"notes": ["DFT reaches this structure both by itself and after a learned potential has taken the relaxation's first steps. No distortion of lower symmetry was looked for, except any that an order of spins or orbitals brings, so the crystal may be unstable against one.", "Through its 6 F, Tl shares edges with 2 Tl and 4 Pb, and corners with 4 Pb. Through its 6 F, Pb shares edges with 2 Tl, and corners with 2 Tl and 6 Pb (Pb–F–Pb 123 to 161°). That count leaves out Rb.", "No moments survive from a start with parallel spins.", "The band gap is indirect, from the zone-boundary point k = (0.5, 0, 0) to the zone-boundary point k = (0.5, 0, 1). The least direct gap lies at the zone-boundary point k = (0.5, 0, 1). Here k is in the reciprocal axes of the conventional cell."]}, "run_times": {"relaxation_and_ground_state": ["r²SCAN single point, 3 runs (10 atoms): from 9 s (32 k-points) to 14 s (48 k-points, spin-polarised) on 4 vCPUs (Intel Xeon), summing to 37 s.", "r²SCAN relaxation, 3 runs (10 atoms): from 10 s (32 k-points, 3 steps) to 21 s (48 k-points, 9 steps) on 4 vCPUs (Intel Xeon), summing to 51 s.", "r²SCAN relaxation (10 atoms, 200 k-points, 2 steps): 8 s on 16 vCPUs (Intel Xeon).", "r²SCAN single point with band energies, 3 runs (10 atoms, 48 k-points): from 11 s (bands at 32 k-points) to 17 s (bands at 24 k-points) on 4 vCPUs (Intel Xeon), summing to 45 s.", "r²SCAN+SOC single point with band energies, 2 runs (10 atoms, 32 k-points): 6 s (bands at 11 k-points) and 6 s (with a search for the band edges over many further k-points) on 16 vCPUs.", "Together these used 14 vCPU-minutes."]}}